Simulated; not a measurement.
{"material": "amorphous Co₅₆B₂₈Hf₁₀Ni₆", "nominal_atomic_percent": {"B": 28.0, "Co": 56.0, "Hf": 10.0, "Ni": 6.0}, "how_its_cells_were_made": "The learned potential PET-OMat-S 1.0 cooled 4 melts of about 100 atoms (starting temperature 3600 to 4000 K) at 99 to 110 K/ps, with its pressure corrected to DFT's, to 45% of their starting temperature, and then to 300 K in a few ps. VASP, in r²SCAN at one k-point, with collinear spin from a ferromagnetic start, then relaxed each glass's atoms and volume at 0 K. So fast a quench leaves more disorder than a real glass has, and the composition may really crystallise or unmix.", "cell": "Number 2 of 4. One cell's values scatter about the glass's.", "atoms_in_the_cell": {"B": 28, "Co": 56, "Hf": 10, "Ni": 6}, "structure": {"method": "A learned potential's quench, relaxed in r²SCAN by VASP.", "cubic_cell_side_angstrom": 10.052, "positions_angstrom": {"B": [[4.01, 8.64, 6.93], [6.81, 9.62, 2.96], [0.27, 8.01, 6.54], [6.8, 5.81, 4.68], [3.66, 5.74, 3.19], [7.08, 8.41, 8.0], [4.67, 8.95, 0.81], [2.5, 2.31, 0.82], [4.48, 0.01, 9.41], [3.5, 1.08, 3.81], [7.59, 0.98, 0.07], [9.53, 0.95, 0.14], [8.73, 5.73, 7.62], [2.17, 6.17, 2.4], [8.22, 3.62, 9.46], [0.56, 6.93, 9.97], [3.07, 2.47, 7.8], [7.98, 6.2, 1.37], [5.77, 2.85, 1.38], [6.0, 9.24, 4.5], [9.74, 5.12, 4.63], [6.18, 6.4, 1.43], [8.7, 4.58, 1.69], [1.35, 3.28, 7.76], [4.27, 2.65, 6.34], [3.29, 8.65, 1.95], [5.14, 3.86, 9.86], [0.13, 9.33, 2.36]], "Co": [[0.69, 9.28, 9.91], [6.16, 6.61, 7.26], [2.41, 5.96, 0.31], [9.12, 7.82, 1.12], [8.3, 2.54, 1.25], [7.0, 4.73, 8.28], [1.55, 1.56, 9.02], [1.0, 5.35, 8.54], [8.54, 8.7, 3.42], [0.52, 3.51, 5.48], [4.13, 1.97, 9.6], [4.04, 1.98, 2.08], [8.14, 4.9, 5.86], [6.85, 4.56, 0.88], [5.08, 8.31, 8.63], [3.86, 9.57, 5.13], [1.87, 5.12, 4.19], [2.94, 0.21, 0.79], [2.94, 7.64, 3.6], [4.7, 9.66, 2.87], [8.73, 1.75, 8.67], [9.47, 1.73, 6.38], [8.94, 5.55, 9.7], [0.35, 6.01, 6.37], [2.74, 4.03, 6.47], [2.26, 4.1, 1.96], [2.2, 8.28, 6.04], [2.86, 3.93, 9.3], [4.83, 3.7, 7.94], [4.46, 0.91, 7.33], [8.36, 5.93, 3.35], [7.13, 7.02, 9.55], [8.37, 9.32, 9.44], [6.4, 0.36, 8.58], [0.31, 5.82, 1.7], [9.4, 3.83, 7.73], [5.02, 5.91, 9.62], [5.93, 9.21, 6.48], [9.98, 3.87, 3.07], [4.36, 4.52, 1.42], [1.47, 7.68, 8.23], [8.21, 9.9, 7.09], [2.75, 9.67, 8.25], [5.18, 1.39, 4.97], [9.18, 7.54, 8.18], [5.77, 0.65, 0.85], [6.51, 7.57, 3.35], [6.6, 8.47, 1.19], [4.37, 6.99, 1.71], [0.86, 1.12, 1.46], [3.13, 8.03, 9.85], [7.56, 0.42, 4.97], [6.55, 2.57, 9.5], [0.38, 9.82, 7.66], [5.64, 5.37, 3.16], [1.96, 9.86, 3.33]], "Hf": [[4.76, 7.07, 5.07], [0.42, 3.49, 0.27], [3.45, 6.19, 7.64], [6.86, 2.34, 6.79], [7.99, 7.64, 5.71], [0.54, 7.39, 4.01], [4.01, 3.54, 4.12], [7.38, 3.56, 3.72], [9.54, 1.37, 3.65], [2.03, 1.22, 5.9]], "Ni": [[1.49, 7.98, 1.61], [1.86, 2.34, 3.46], [6.44, 1.52, 2.9], [5.6, 4.57, 5.82], [9.96, 9.56, 5.32], [8.36, 0.14, 1.67]]}}, "density": {"method": "The volume that VASP's r²SCAN gave after the learned potential's quench.", "known_error": "Against 31 measured amorphous metals it was 3% high on average, and its root-mean-square error in a change was 9%.", "g_per_cm3": 9.38}}